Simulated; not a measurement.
{"formula": "NaMnF3", "space_group": "Pnma", "property": "relaxed structure and ground state", "method": {"name": "AM05", "program": "VASP 6.6.1", "in_general": "The crystal is relaxed with density functional theory in VASP, a plane-wave PAW code, using AM05, a GGA functional, with spin. DFT starts from a learned potential's guess (PET-MAD or PET-OMat) where that lies near the starting structure, and from the starting structure too where the guess goes far. A few collinear magnetic orders are tried wherever a moment survives, and the relaxation keeps the starting symmetry unless such an order lowers it. All this is at 0 K, for perfectly ordered crystals, without zero-point energy, spin–orbit coupling, a Hubbard U or long-range dispersion forces. VASP gives the energies, forces and stresses, and our own optimiser moves the atoms and the cell, with the stress corrected for the finite cutoff."}, "values": {"volume_Å3_per_atom": 12.85, "density_g_per_cm3": 3.49, "band_gap_eV": 2.24, "least_direct_gap_eV": 2.39, "magnetic_order": "antiferromagnetic", "net_spin_moment_μB_per_formula_unit": 0.0, "largest_atomic_spin_moment_μB": 4.12}, "structure": {"cell": {"a": 5.765, "b": 8.022, "c": 5.558}, "sites": [["Na", "4c", 0.0554, 0.25, 0.5161], ["Mn", "4a", 0, 0, 0], ["F", "4c", 0.4514, 0.25, 0.3866], ["F", "8d", 0.1997, 0.5603, 0.3039]], "relaxed_in": "AM05", "starting_structure": "a measured one from the Crystallography Open Database", "before_relaxation": {"space_group": "Pnma", "cell": {"a": 5.747, "b": 8.004, "c": 5.548}, "sites": [["Na", "4c", 0.0532, 0.25, 0.4926], ["Mn", "4a", 0, 0, 0], ["F", "4c", 0.4466, 0.25, 0.3792], ["F", "8d", 0.1935, 0.5578, 0.3124]]}}, "measured": ["Measured at an unlisted temperature: a = 5.747 Å, b = 8.004 Å and c = 5.548 Å (Ricerca Scientifica 39, 21, 1969; COD 1527946). The relaxed volume is 0.7% larger. In the measured cell, the relaxed fractional coordinates put every atom within 0.14 Å of its measured place."], "notes_on_the_results": {"notes": ["Relaxed NaMnF₃: space group Pnma, 20 atoms in the primitive cell, 12.85 Å³ per atom, 3.49 g/cm³", "Neighbours: Na has 8 F at 2.32 to 2.88 Å [1 more F at 3.37 Å]. Mn has 6 F (4 at 2.10 and 2 at 2.12 Å) [MnF₆ octahedron]. F1 has 2 Mn at 2.12 Å and 2 Na at 2.32 and 2.39 Å. F2 has 2 Mn at 2.10 Å (145° apart) and 3 Na (1 at 2.34, 1 at 2.62 and 1 at 2.88 Å). The shortest Na–Mn distance is 3.26 Å and Na–Na 3.88 Å.", "Elemental F couldn't be calculated in AM05, so there is no formation energy.", "Magnetism: antiferromagnetic, with no net moment. Spins are opposed in all of the Mn–Mn pairs at 4.01 Å and in none at 5.56 Å. The spins form alternating (110) layers, 2.3 Å apart. The pairs that F bridges at over 140° are Mn–F–Mn at 4.01 Å (142 to 145°), all opposed. The moments within atomic spheres, whose radii are about 0.4 of each atom's shortest bond and so grow with it, are Mn ±4.12 μB.", "This is the lowest state found from 17 collinear starts. On the structure relaxed from parallel spins, rougher runs with fewer k-points give the states these energies in meV per Mn, by the share of Mn–Mn pairs that are opposed: this order (all at 4.01 Å, none at 5.57 Å and none at 5.68 Å), −60; 5/6 at 4.01 Å, none at 5.57 Å and half at 5.68 Å, −52; 2/3 at 4.01 Å, none at 5.57 Å and all at 5.68 Å, −42; 2/3 at 4.01 Å, none at 5.57 Å and half at 5.68 Å, −40; parallel, 0. With each relaxed and with the full k-points, this state lies 62 meV per Mn below parallel spins. The list leaves out further states, from −38 up.", "Band gap (AM05): 2.24 eV, indirect, from the zone-boundary point k = (0, 0.5, 0.5) to Γ. The least direct gap is 2.39 eV, at Γ. Here k is in the reciprocal axes of the conventional cell."]}, "run_times": {"this_calculation": ["VASP, AM05 single point, 22 runs (spin-polarised): from 50 s (20 atoms, 24 k-points, light settings) to 8.0 min (40 atoms, 12 k-points, light settings) on 32 vCPUs, summing to 61 min.", "The learned potential PET-OMat, finite-difference Hessian to precondition DFT's relaxation, 2 runs (20 atoms): 11 to 12 s each on 4 vCPUs (AMD EPYC).", "VASP, AM05 relaxation, 2 runs (20 atoms, 24 k-points, spin-polarised, 3 steps): 3.4 to 4.1 min each on 32 vCPUs (AMD EPYC).", "VASP, AM05 single point with band energies (20 atoms, 90 k-points, bands at 126 k-points, spin-polarised): 11 min on 32 vCPUs (AMD EPYC).", "Together these used 42 vCPU-hours."]}}